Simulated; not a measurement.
{"material": "amorphous Ti₅₁Pb₄₀Nb₉ oxide", "nominal_atomic_percent": {"Nb": 3.4, "O": 62.19, "Pb": 15.12, "Ti": 19.28}, "how_its_cells_were_made": "The learned potential PET-MAD-S 1.6 cooled 6 melts of about 100 atoms (starting temperature 3200 to 3900 K) at 69 to 85 K/ps, with its pressure corrected to DFT's, to 45% of their starting temperature, and then to 300 K in a few ps. VASP, in r²SCAN+rVV10 without spin, then relaxed each glass's atoms and volume at 0 K. Springs kept the hot anions from pairing. So fast a quench leaves more disorder than a real glass has, and the composition may really crystallise or unmix.", "cell": "Number 5 of 6. One cell's values scatter about the glass's.", "atoms_in_the_cell": {"Nb": 4, "O": 63, "Pb": 15, "Ti": 19}, "structure": {"method": "A learned potential's quench, last relaxed in r²SCAN+rVV10 by our DFT code.", "cubic_cell_side_angstrom": 11.389, "positions_angstrom": {"Nb": [[10.39, 3.9, 9.82], [8.96, 3.61, 3.99], [5.71, 10.4, 8.54], [2.39, 2.33, 10.37]], "O": [[6.12, 8.27, 1.89], [9.36, 5.06, 2.98], [10.51, 3.4, 8.04], [10.76, 3.01, 4.48], [7.24, 11.21, 3.37], [0.57, 6.58, 1.4], [1.6, 4.9, 3.38], [8.18, 4.33, 9.46], [7.47, 10.15, 8.89], [0.91, 0.81, 6.13], [9.88, 9.11, 8.65], [1.07, 1.34, 11.14], [5.54, 5.08, 10.99], [8.77, 4.18, 5.8], [2.0, 4.19, 6.95], [1.83, 6.54, 5.28], [11.27, 7.92, 10.56], [3.05, 9.16, 5.91], [4.14, 2.83, 6.6], [4.13, 4.64, 4.6], [10.91, 7.32, 3.88], [2.09, 1.78, 8.53], [9.11, 9.44, 4.14], [2.77, 3.67, 0.64], [5.77, 7.65, 5.59], [10.07, 6.14, 8.65], [8.23, 7.39, 10.79], [9.36, 10.99, 6.41], [5.32, 0.87, 8.21], [4.04, 6.14, 7.74], [0.75, 1.91, 2.4], [2.03, 2.74, 4.87], [2.26, 8.03, 2.92], [5.29, 1.65, 4.43], [10.54, 0.34, 3.89], [3.81, 6.51, 1.08], [2.06, 0.07, 3.79], [6.93, 10.63, 0.69], [9.88, 5.33, 11.18], [6.47, 2.52, 6.58], [0.83, 3.92, 10.12], [7.13, 6.83, 8.31], [3.94, 1.47, 10.92], [10.82, 7.7, 6.64], [3.42, 3.98, 9.51], [6.13, 5.16, 6.4], [9.8, 2.49, 10.87], [6.85, 3.67, 3.93], [1.07, 9.18, 7.97], [8.57, 2.35, 2.45], [4.6, 11.01, 1.66], [0.66, 9.54, 5.27], [2.7, 6.29, 10.21], [3.4, 0.49, 6.28], [5.97, 1.82, 1.72], [1.27, 6.66, 7.96], [5.01, 9.57, 3.94], [5.11, 8.75, 7.78], [8.29, 1.61, 4.85], [5.03, 10.44, 10.26], [9.53, 8.08, 1.6], [6.69, 1.7, 10.59], [5.94, 10.73, 6.3]], "Pb": [[0.61, 4.07, 1.47], [5.7, 3.2, 8.95], [4.49, 7.14, 3.24], [2.21, 8.02, 0.41], [10.61, 0.95, 1.0], [11.2, 11.2, 7.98], [8.73, 9.69, 10.77], [3.58, 1.56, 2.56], [8.68, 8.81, 6.75], [11.2, 9.51, 3.08], [8.53, 7.29, 3.44], [8.62, 2.17, 7.09], [7.55, 3.44, 0.49], [10.82, 5.13, 6.5], [5.81, 7.55, 11.12]], "Ti": [[5.67, 6.76, 7.2], [2.07, 10.8, 5.39], [8.41, 6.11, 9.41], [0.52, 1.65, 4.18], [11.22, 7.88, 8.67], [2.41, 4.61, 5.06], [4.9, 9.27, 5.72], [1.22, 8.09, 6.32], [6.02, 10.09, 2.34], [8.95, 11.22, 4.62], [2.58, 5.46, 8.49], [5.66, 3.79, 5.38], [5.64, 0.51, 0.09], [1.11, 6.73, 3.38], [5.18, 1.12, 6.3], [6.88, 1.68, 3.29], [3.74, 5.08, 11.24], [10.37, 6.97, 0.46], [2.41, 2.2, 6.76]]}}, "density": {"method": "The volume that VASP's r²SCAN+rVV10 gave after the learned potential's quench.", "known_error": "It was 4% from the measured density (root mean square) in 45 oxide glasses and dense films.", "g_per_cm3": 6.07}, "thermal_conductivity": {"method": "Calculated by the harmonic theory of Allen and Feldman, in r²SCAN+rVV10 without spin, by our plane-wave PAW DFT code. That relaxed the cell's atoms again at its volume, to 0.003 eV/Å, and found its force constants by perturbation theory, at 500 eV and Γ. They were interpolated to 4×4×4 wavevectors, with the long-ranged forces of the Born charges. A mode's diffusivity sums its couplings to the others by the heat flux, and we gave that sum's delta function a Gaussian's standard deviation of 0.98 meV, which is four spacings of the lower half of the modes. The modes have Bose–Einstein statistics, and the structure is frozen at every temperature. Anharmonicity, the long free paths of sound waves, any electrons' heat and a film's interfaces are left out.", "known_error": "It usually reads low, and it failed its check on films. For about 55 bulk oxide glasses at room temperature, it gave a median 0.8 of the measured value, and 0.65 to 1.1 for eight in ten. About a quarter of those were measured as diffusivities, which we multiplied by our own heat capacities. For 19 oxide and nitride films the median was 0.8 too, but that range was 0.5 to 1.6, and it predicted the changes between one laboratory's films no better than assuming none. In–Zn and In–Ga–Zn oxides read 0.45 to 0.75, and no oxide of Hf or Zr could be checked. Other temperatures are nearly unchecked, and the cold values can be much lower still, as Si₃N₄'s was at 100 K.", "cautions": ["Some of these results are doubtful; see the notes after them."], "at_300_k_w_per_m_k": 0.655, "along_x_y_and_z_at_300_k_w_per_m_k": [0.682, 0.64, 0.644], "by_temperature_w_per_m_k": {"100 K": 0.323, "150 K": 0.453, "200 K": 0.545, "250 K": 0.609, "300 K": 0.655, "400 K": 0.712, "500 K": 0.744, "600 K": 0.764}, "notes_on_the_results": {"cautions": ["In this cell, some interpolated modes away from Γ are imaginary, and are left out."]}}, "dielectric_response": {"method": "Perturbation theory in r²SCAN+rVV10 by our DFT code, on a shifted 2×2×2 mesh, with the ions' part from the harmonic modes at Γ. One soft mode can dominate that part in a cell.", "known_error": "These weren't themselves checked against measurements. In 356 oxide cells both constants were a median 2% above those of a method in VASP, whose static constant erred by about 25% against measured oxides. That one was 1.6 to 1.8 times too high for five of nine films with much La or Zr, and only 0.4 to 0.6 of the four highest measured constants, those of Nb₂O₅, SrTa₂O₆, LaLuO₃ and a bismuth borate.", "electronic_dielectric_constant": 5.15, "static_dielectric_constant": 32.1, "mean_born_charges_e": {"Nb": 5.76, "O": -2.67, "Pb": 3.29, "Ti": 5.04}}, "run_times": ["r²SCAN+rVV10 relaxation, perturbation theory with a field and Allen–Feldman sums in our DFT code (101 atoms): 478 s on 16 vCPUs (AMD EPYC)."]}